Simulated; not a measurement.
{"material": "amorphous Si₉₂Sr₈ oxide", "nominal_atomic_percent": {"O": 65.75, "Si": 31.51, "Sr": 2.74}, "how_its_cells_were_made": "The learned potential PET-MAD-S 1.6 cooled 6 melts of about 100 atoms (starting temperature 4100 to 4500 K) at 90 to 99 K/ps, with its pressure corrected to DFT's, to 45% of their starting temperature, and then to 300 K in a few ps. VASP, in r²SCAN+rVV10 without spin, then relaxed each glass's atoms and volume at 0 K. Springs kept the hot anions from pairing. So fast a quench leaves more disorder than a real glass has, and the composition may really crystallise or unmix.", "cells": 6, "density": {"method": "The volume that VASP's r²SCAN+rVV10 gave after the learned potential's quench.", "known_error": "It was 4% from the measured density (root mean square) in 45 oxide glasses and dense films.", "g_per_cm3": 2.41}, "thermal_conductivity": {"method": "Calculated by the harmonic theory of Allen and Feldman, in r²SCAN+rVV10 without spin, by our plane-wave PAW DFT code. That relaxed each cell's atoms again at its volume, to 0.003 eV/Å, and found its force constants by perturbation theory, at 500 eV and Γ. They were interpolated to 4×4×4 wavevectors, with the long-ranged forces of the Born charges. A mode's diffusivity sums its couplings to the others by the heat flux, and we gave that sum's delta function a Gaussian's standard deviation of 1.4 to 1.5 meV, which is four spacings of the lower half of the modes. The modes have Bose–Einstein statistics, and the structure is frozen at every temperature. Anharmonicity, the long free paths of sound waves, any electrons' heat and a film's interfaces are left out.", "known_error": "It usually reads low, and it failed its check on films. For about 55 bulk oxide glasses at room temperature, it gave a median 0.8 of the measured value, and 0.65 to 1.1 for eight in ten. About a quarter of those were measured as diffusivities, which we multiplied by our own heat capacities. For 19 oxide and nitride films the median was 0.8 too, but that range was 0.5 to 1.6, and it predicted the changes between one laboratory's films no better than assuming none. In–Zn and In–Ga–Zn oxides read 0.45 to 0.75, and no oxide of Hf or Zr could be checked. Other temperatures are nearly unchecked, and the cold values can be much lower still, as Si₃N₄'s was at 100 K.", "numerical_tests": "In tests on three to fourteen oxide cells each, other k-points, a higher cutoff or HSE06 moved the value at 300 K by under 2%. Twice the atoms moved Al₂O₃'s by 2%, and SiO₂'s by −1 ± 8%. VASP's force constants, with our own sum, agreed within 3% in two cells.", "cautions": ["Some of these results are doubtful; see the notes after them."], "at_300_k_w_per_m_k": 0.883, "its_standard_error_over_the_cells": 0.01, "by_cell_at_300_k_w_per_m_k": {"1": 0.896, "2": 0.9, "3": 0.903, "4": 0.844, "5": 0.834, "6": 0.919}, "thermal_diffusivity_at_300_k_mm2_per_s": 0.531, "by_temperature_w_per_m_k": {"100 K": 0.444, "150 K": 0.613, "200 K": 0.731, "250 K": 0.817, "300 K": 0.883, "400 K": 0.973, "500 K": 1.03, "600 K": 1.07}, "notes_on_the_results": {"cautions": ["In cell 2, some interpolated modes away from Γ are imaginary, and are left out."]}}, "minimum_thermal_conductivity": {"method": "Cahill and Pohl's formula, for comparison, with the speeds of sound from Voigt's averages of VASP's r²SCAN+rVV10 elastic constants. For those a learned potential proposed how the ions follow a strain.", "known_error": "For about 75 oxides and nitrides, the value at 300 K was a median 1.0 times the measured one, and 0.7 to 1.6 for eight in ten. Such cells' Young's moduli average about a fifth under the measured ones, so the speeds are probably a tenth low.", "longitudinal_and_transverse_speeds_km_per_s": [5.62, 3.32], "at_300_k_w_per_m_k": 0.98, "at_high_temperature_w_per_m_k": 1.1}, "thermodynamics": {"method": "Our harmonic sums over the same r²SCAN+rVV10 modes of our DFT code, at constant volume.", "known_error": "They weren't checked against measurements. They leave out anharmonicity, expansion, the glass transition and the configurational entropy.", "heat_capacity_j_per_g_k": {"100 K": 0.258, "150 K": 0.396, "200 K": 0.512, "250 K": 0.609, "300 K": 0.692, "400 K": 0.817, "500 K": 0.904, "600 K": 0.963}, "vibrational_entropy_at_300_k_j_per_k_and_mole_of_atoms": 14.9, "zero_point_energy_mev_per_atom": 102.0}, "vibrations": {"method": "Our sums over the same harmonic r²SCAN+rVV10 modes and Allen–Feldman diffusivities of our DFT code, with the cells pooled. A participation ratio is 1 where all atoms share a mode's energy equally.", "known_error": "They weren't checked against measurements. In four cells of various glasses, VASP's wavenumbers agreed within about 5 cm⁻¹ (root mean square). So small a cell describes the lowest band poorly, and overstates a localised mode's participation ratio.", "columns": ["per cent of the modes", "their mean diffusivity in mm²/s", "per cent of the conductivity at 300 K", "their mean participation ratio at Γ", "per cent of the infrared intensity at Γ, by the Born charges of every cell"], "by_wavenumber_per_cm": {"0 to 100": [7.3, 0.858, 19.5, 0.33, 0.2], "100 to 200": [11.7, 0.765, 26.7, 0.45, 0.6], "200 to 300": [11.6, 0.611, 19.7, 0.48, 0.9], "300 to 400": [13.1, 0.459, 14.9, 0.5, 3.8], "400 to 500": [12.1, 0.338, 8.9, 0.46, 11.6], "500 to 600": [4.9, 0.264, 2.4, 0.4, 1.9], "600 to 700": [4.7, 0.372, 2.6, 0.37, 2.4], "700 to 800": [6.6, 0.321, 2.5, 0.32, 4.4], "800 to 900": [6.4, 0.17, 1.1, 0.23, 6.2], "900 to 1000": [3.2, 0.056, 0.1, 0.09, 12.6], "1000 to 1100": [8.6, 0.173, 0.8, 0.21, 39.4], "1100 to 1200": [7.4, 0.269, 0.8, 0.23, 13.8], "1200 to 1300": [2.4, 0.209, 0.2, 0.1, 2.4]}}, "dielectric_response": {"method": "Perturbation theory in r²SCAN+rVV10 by our DFT code, on a shifted 2×2×2 mesh, with the ions' part from the harmonic modes at Γ. One soft mode can dominate that part in a cell, so these are medians over every cell.", "known_error": "These weren't themselves checked against measurements. In 356 oxide cells both constants were a median 2% above those of a method in VASP, whose static constant erred by about 25% against measured oxides. That one was 1.6 to 1.8 times too high for five of nine films with much La or Zr, and only 0.4 to 0.6 of the four highest measured constants, those of Nb₂O₅, SrTa₂O₆, LaLuO₃ and a bismuth borate.", "electronic_dielectric_constant": 2.22, "static_dielectric_constant": 4.55, "mean_born_charges_e": {"O": -1.63, "Si": 3.19, "Sr": 2.36}}, "run_times": ["r²SCAN+rVV10 relaxation, perturbation theory with a field and Allen–Feldman sums in our DFT code, 6 runs (99 to 102 atoms): 395 to 475 s each on 16 vCPUs (AMD EPYC)."]}